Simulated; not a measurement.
{"material": "amorphous SiO₂/largely crystalline HfO₂ with an oxide layer of 75% Ba and 25% Ag", "family": "dipole layers between amorphous silica and largely crystalline hafnia", "design": {"dopant": "Ba", "codopant": "Ag", "share": 25}, "added_cations_1e14_per_cm2": {"Ag": 1.81, "Ba": 5.44}, "method": "Learned potentials made this structure. NEP89 quenched the two films, and PET-MAD relaxed them, and then, with every mass set to 25 u, melted the middle of the stack at 5000 K, held it at 3200 K for 4.5 ps, cooled it to 1400 K in 9 ps and then to 100 K, and relaxed it. r²SCAN at 500 eV (PAW, Γ point, dipole correction) then relaxed it for up to 12 steps, towards 0.12 eV/Å. Atoms tagged 0 stayed where the potentials put them, and those tagged 2 moved as one body. The undoped stacks' and crystalline oxides' values were calculated beforehand in the DFT code, with the same PAW files. A threshold shift is the vacuum step of a blank, which is the same stack with a layer of HfO₂, less this stack's.", "check_against_measurements": "This method missed its check: for six elements, differences between mean shifts were 0.32 V off, where 0.25 was allowed and predicting no change gives 0.44. That supports a large change's direction, and not its size. The other quantities are unchecked. No measured shift was compared for Ag. No measured shift was compared for Ba.", "limits": "There is no silicon channel, gate metal or fixed charge, and the layer was put at the interface by hand. The potentials have no explicit long-range electrostatics. PET-MAD's energies favour large dipoles more than r²SCAN's do, so it probably exaggerates differences between layers. The slab's free faces can set its gap. The melt's height is fixed by an assumed volume for each oxide, which the added thickness mostly repeats.", "note": "This is one small glass. Its step scatters from glass to glass by 0.6 to 1.2 V, depending on the layer, so only the mean of many is a prediction. A state's shares are as the DFT code divides it among the atoms, and another division would give other shares.", "zero_of_the_shifts": "The blank only adds HfO₂ to HfO₂, which should shift nothing, yet its vacuum step lies 0.26 ± 0.05 V from that of the stack with no layer, for an unknown cause. So the zero of these shifts is unsure by about that much, and those from the blank were mostly more negative than the measured ones.", "threshold_shift_of_all_cells_V": {"mean": -1.365, "standard_error": 0.095, "cells": 126, "mean_from_the_stack_with_no_layer": -1.102}, "r2SCAN": {"vacuum_step_hafnia_less_silica_eV": 0.463, "slab_gap_eV": 3.097, "highest_filled_state_shares": {"Si": 0.0, "O": 0.88, "Hf": 0.03, "Ag": 0.05, "Ba": 0.04}, "lowest_empty_state_shares": {"Si": 0.06, "O": 0.53, "Hf": 0.03, "Ag": 0.1, "Ba": 0.28}, "threshold_shift_V": -2.064, "largest_force_left_eV_per_angstrom": 0.169, "dopants": {"Ag": {"effective_coordination_number": 2.0, "oxygen_bond_angstrom": 2.048, "share_of_its_oxygens_on_Si": 0.5, "share_of_its_oxygens_on_Hf": 0.25}, "Ba": {"effective_coordination_number": 3.99, "oxygen_bond_angstrom": 2.577, "share_of_its_oxygens_on_Si": 0.24, "share_of_its_oxygens_on_Hf": 0.71}}, "Si_O_Si_bridges": 46, "oxygens_on_one_Si": 4, "O_O_bonds": 0}, "structure_from_the_learned_potentials": {"cell_angstrom": [10.5, 10.5, 29.0], "elements": "Si Si Si Si O Si O O O O O O O O Si O Si O O O O Si Si O Si O Si Si O Si O Si O O Si O O Si Si O Si O O O Si O Si O O O O O O O O Si O O O Si O O O O O O Si O O O Si O O O O Hf Hf Hf O O Hf O Hf O Hf O O Hf O O Hf Hf O O Hf Hf O O Hf Hf O O O O Hf O O Hf O Hf O O Hf O O O O O O O Hf O O O O Hf Hf O O O O O Hf Hf O O O O O O O O Hf Hf O O Ag Ag Ba Ba O O Ba Ba Ba O Ba O O", "tags": "101101010100101010011001100100000010100100011100110111110010110101011110122222222111122111122121111111221112212121212212111211212211122212122222111111111111111", "positions_angstrom": [[4.794, 9.746, 11.718], [0.029, 0.477, 6.06], [3.885, 1.906, 11.387], [1.306, 1.108, 9.701], [0.359, 4.674, 5.42], [9.121, 2.471, 10.887], [9.82, 3.483, 7.442], [8.219, 1.564, 11.797], [0.684, 6.24, 7.63], [7.403, 7.676, 10.004], [0.181, 1.954, 5.408], [3.672, 9.9, 7.712], [10.414, 7.484, 9.995], [10.15, 7.222, 5.431], [4.554, 3.866, 9.33], [7.643, 7.976, 5.509], [10.319, 6.167, 8.998], [6.54, 6.491, 7.307], [8.519, 3.264, 5.14], [6.155, 9.878, 8.805], [1.867, 7.555, 11.826], [5.299, 6.483, 8.319], [2.772, 0.63, 7.11], [3.769, 3.228, 12.385], [7.16, 9.224, 9.953], [7.267, 3.893, 7.362], [9.726, 9.904, 8.58], [3.147, 4.586, 11.692], [4.418, 3.445, 7.811], [9.18, 8.419, 5.936], [9.658, 9.838, 5.26], [4.358, 3.107, 6.24], [4.987, 6.878, 5.229], [2.139, 1.494, 8.338], [0.202, 4.794, 11.541], [1.559, 10.446, 6.268], [4.211, 8.54, 12.647], [0.732, 6.16, 6.0], [6.57, 6.749, 5.719], [4.791, 7.783, 9.115], [3.713, 6.039, 5.891], [9.44, 8.628, 7.555], [3.912, 6.239, 7.495], [4.86, 2.491, 10.191], [4.62, 9.374, 8.895], [3.905, 5.922, 12.222], [8.556, 4.02, 8.317], [9.779, 0.637, 7.504], [4.528, 0.745, 12.343], [10.114, 6.157, 12.189], [2.232, 6.563, 5.498], [0.017, 1.967, 10.172], [5.523, 5.202, 9.376], [10.056, 8.601, 12.64], [8.292, 3.214, 9.684], [0.241, 7.607, 11.628], [7.074, 5.351, 5.069], [8.817, 5.601, 8.64], [9.624, 3.682, 11.913], [9.993, 3.36, 5.831], [0.455, 4.988, 9.962], [2.409, 1.424, 10.892], [3.708, 4.437, 5.543], [0.667, 10.107, 9.408], [3.584, 1.677, 6.152], [1.631, 4.54, 12.268], [7.146, 3.866, 5.737], [3.206, 4.415, 10.094], [3.974, 9.833, 10.314], [8.554, 10.044, 9.678], [3.125, 7.304, 12.834], [5.812, 2.971, 5.507], [2.382, 3.096, 18.09], [0.69, 6.662, 23.878], [7.693, 6.662, 23.871], [4.193, 0.043, 22.401], [5.942, 2.708, 23.501], [7.692, 0.045, 22.402], [5.942, 4.178, 22.109], [9.444, 6.707, 21.916], [9.441, 2.707, 23.508], [9.326, 3.082, 18.144], [4.155, 9.529, 18.784], [9.356, 8.351, 18.095], [0.778, 9.564, 18.409], [5.944, 6.706, 21.916], [9.443, 4.179, 22.117], [4.145, 4.282, 18.41], [9.505, 0.376, 18.326], [4.203, 5.546, 20.196], [7.704, 9.621, 18.396], [7.693, 5.293, 22.398], [7.688, 3.855, 23.929], [0.583, 9.616, 16.429], [0.693, 5.295, 22.404], [7.718, 4.298, 18.741], [4.444, 4.188, 16.386], [7.647, 8.1, 19.91], [0.661, 4.358, 18.352], [2.39, 1.751, 19.753], [0.7, 5.57, 20.158], [7.626, 10.456, 16.403], [2.439, 1.459, 21.919], [2.441, 9.431, 22.117], [9.478, 1.732, 19.809], [0.724, 0.333, 20.229], [7.717, 2.858, 20.166], [0.69, 0.045, 22.404], [5.944, 1.456, 21.918], [5.938, 6.961, 19.791], [2.438, 6.71, 21.92], [7.638, 0.3, 20.133], [4.192, 5.294, 22.4], [6.022, 5.6, 18.267], [4.194, 6.66, 23.874], [5.813, 8.376, 18.119], [9.441, 9.43, 22.112], [4.193, 3.853, 23.927], [2.577, 8.329, 18.205], [5.943, 9.428, 22.112], [5.95, 1.717, 19.822], [0.661, 2.866, 19.919], [4.196, 2.812, 19.873], [0.692, 1.413, 23.879], [0.687, 8.075, 19.873], [9.422, 7.02, 19.75], [2.442, 2.707, 23.504], [5.717, 0.4, 18.274], [7.691, 9.104, 23.929], [0.689, 9.105, 23.929], [4.196, 0.324, 20.333], [6.138, 3.042, 18.186], [2.438, 6.909, 19.764], [2.441, 7.958, 23.505], [4.193, 9.102, 23.928], [0.692, 3.856, 23.931], [7.668, 5.579, 20.306], [7.692, 1.413, 23.878], [4.208, 8.076, 20.163], [4.191, 1.411, 23.873], [2.442, 4.18, 22.115], [9.442, 1.458, 21.922], [5.943, 7.956, 23.501], [9.441, 7.957, 23.502], [0.498, 4.688, 16.377], [9.304, 5.639, 18.289], [9.115, 10.361, 12.397], [7.401, 8.899, 15.101], [5.588, 1.714, 16.158], [2.393, 4.33, 15.047], [6.377, 9.566, 11.416], [7.047, 7.056, 14.366], [5.141, 6.777, 16.004], [7.183, 6.344, 12.011], [10.293, 7.281, 15.746], [2.537, 0.349, 18.299], [9.832, 1.146, 15.944], [2.51, 5.613, 18.206], [2.786, 6.949, 14.347]]}, "structure_after_r2SCAN": {"cell_angstrom": [10.5, 10.5, 29.0], "elements": "Si Si Si Si O Si O O O O O O O O Si O Si O O O O Si Si O Si O Si Si O Si O Si O O Si O O Si Si O Si O O O Si O Si O O O O O O O O Si O O O Si O O O O O O Si O O O Si O O O O Hf Hf Hf O O Hf O Hf O Hf O O Hf O O Hf Hf O O Hf Hf O O Hf Hf O O O O Hf O O Hf O Hf O O Hf O O O O O O O Hf O O O O Hf Hf O O O O O Hf Hf O O O O O O O O Hf Hf O O Ag Ag Ba Ba O O Ba Ba Ba O Ba O O", "tags": "101101010100101010011001100100000010100100011100110111110010110101011110122222222111122111122121111111221112212121212212111211212211122212122222111111111111111", "positions_angstrom": [[4.866, 9.801, 11.662], [0.029, 0.477, 6.06], [3.906, 1.924, 11.371], [1.307, 1.133, 9.714], [0.359, 4.674, 5.42], [9.15, 2.546, 10.914], [9.82, 3.483, 7.442], [8.264, 1.683, 11.882], [0.684, 6.24, 7.63], [7.399, 7.683, 9.941], [0.181, 1.954, 5.408], [3.672, 9.9, 7.712], [10.394, 7.56, 9.877], [10.15, 7.222, 5.431], [4.574, 3.872, 9.322], [7.643, 7.976, 5.509], [10.306, 6.194, 8.974], [6.54, 6.491, 7.307], [8.519, 3.264, 5.14], [6.183, 9.845, 8.711], [2.021, 7.535, 11.444], [5.299, 6.483, 8.319], [2.772, 0.63, 7.11], [3.793, 3.255, 12.355], [7.178, 9.231, 9.894], [7.267, 3.893, 7.362], [9.726, 9.904, 8.58], [3.17, 4.609, 11.653], [4.418, 3.445, 7.811], [9.18, 8.419, 5.936], [9.658, 9.838, 5.26], [4.358, 3.107, 6.24], [4.987, 6.878, 5.229], [2.139, 1.494, 8.338], [0.231, 4.913, 11.524], [1.559, 10.446, 6.268], [4.294, 8.552, 12.524], [0.732, 6.16, 6.0], [6.57, 6.749, 5.719], [4.78, 7.785, 9.111], [3.713, 6.039, 5.891], [9.44, 8.628, 7.555], [3.912, 6.239, 7.495], [4.897, 2.506, 10.184], [4.645, 9.374, 8.866], [3.949, 5.932, 12.172], [8.556, 4.02, 8.317], [9.779, 0.637, 7.504], [4.57, 0.776, 12.322], [10.22, 6.324, 12.124], [2.232, 6.563, 5.498], [0.037, 2.013, 10.204], [5.542, 5.203, 9.364], [10.447, 8.839, 12.439], [8.302, 3.219, 9.684], [0.392, 7.714, 11.454], [7.074, 5.351, 5.069], [8.817, 5.601, 8.64], [9.627, 3.819, 11.886], [9.993, 3.36, 5.831], [0.467, 5.049, 9.939], [2.426, 1.444, 10.888], [3.708, 4.437, 5.543], [0.661, 10.137, 9.412], [3.584, 1.677, 6.152], [1.652, 4.57, 12.209], [7.146, 3.866, 5.737], [3.214, 4.413, 10.057], [4.037, 9.91, 10.267], [8.557, 10.075, 9.663], [3.144, 7.363, 12.611], [5.812, 2.971, 5.507], [2.462, 3.833, 17.498], [0.758, 7.442, 23.268], [7.761, 7.442, 23.26], [4.26, 0.823, 21.79], [6.01, 3.488, 22.89], [7.76, 0.825, 21.792], [6.01, 4.958, 21.498], [9.512, 7.487, 21.305], [9.509, 3.488, 22.897], [9.368, 3.813, 17.569], [4.22, 10.282, 18.17], [9.441, 9.1, 17.497], [0.841, 10.327, 17.791], [6.011, 7.486, 21.305], [9.511, 4.959, 21.506], [4.245, 5.027, 17.874], [9.558, 1.121, 17.711], [4.274, 6.316, 19.592], [7.782, 10.346, 17.804], [7.761, 6.073, 21.787], [7.756, 4.636, 23.318], [0.684, 10.42, 15.81], [0.76, 6.075, 21.793], [7.787, 5.05, 18.163], [4.572, 4.907, 15.843], [7.714, 8.877, 19.306], [0.693, 5.094, 17.833], [2.466, 2.49, 19.154], [0.773, 6.346, 19.573], [7.688, 11.081, 15.782], [2.507, 2.239, 21.308], [2.509, 10.211, 21.506], [9.527, 2.478, 19.207], [0.793, 1.1, 19.602], [7.781, 3.636, 19.599], [0.758, 0.826, 21.793], [6.012, 2.236, 21.307], [6.007, 7.732, 19.194], [2.506, 7.49, 21.309], [7.713, 1.074, 19.519], [4.26, 6.074, 21.789], [6.077, 6.337, 17.696], [4.262, 7.44, 23.263], [5.875, 9.114, 17.515], [9.509, 10.21, 21.501], [4.261, 4.633, 23.316], [2.655, 9.066, 17.563], [6.011, 10.208, 21.501], [6.032, 2.462, 19.217], [0.727, 3.616, 19.326], [4.277, 3.567, 19.29], [0.759, 2.193, 23.268], [0.77, 8.839, 19.251], [9.496, 7.787, 19.156], [2.51, 3.487, 22.893], [5.793, 1.146, 17.654], [7.758, 9.884, 23.318], [0.757, 9.885, 23.319], [4.262, 1.09, 19.712], [6.237, 3.772, 17.59], [2.507, 7.672, 19.151], [2.509, 8.738, 22.894], [4.261, 9.882, 23.317], [0.76, 4.636, 23.32], [7.738, 6.368, 19.696], [7.76, 2.193, 23.267], [4.264, 8.847, 19.555], [4.259, 2.191, 23.262], [2.51, 4.96, 21.504], [9.509, 2.239, 21.311], [6.01, 8.736, 22.89], [9.509, 8.737, 22.891], [0.51, 5.284, 15.846], [9.402, 6.383, 17.716], [9.095, 10.37, 12.406], [7.516, 9.382, 14.642], [5.791, 2.418, 15.538], [2.428, 4.422, 14.903], [6.438, 9.669, 11.327], [7.144, 7.502, 13.975], [5.06, 7.45, 15.514], [7.24, 6.312, 11.966], [10.574, 7.854, 15.228], [2.611, 1.104, 17.684], [9.834, 1.852, 15.331], [2.576, 6.343, 17.609], [2.62, 7.176, 14.079]]}, "run_times": ["melt and quench of 2 cells with the learned potential PET-MAD, 64 runs (159 atoms): 2,078 to 5,082 s each on 4 vCPUs (AMD EPYC, Intel Xeon).", "r²SCAN relaxation, 126 runs (159 atoms): 127 to 819 s each on 16 vCPUs (AMD EPYC, Intel Xeon).", "HSE06 single point, 4 runs (159 atoms): 568 to 1,014 s each on 16 vCPUs (AMD EPYC, Intel Xeon)."]}